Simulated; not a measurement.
{"formula": "MgI2", "space_group": "P-3m1", "property": "relaxed structure and ground state", "method": {"name": "vdW-DF3-opt2", "program": "VASP 6.6.1", "in_general": "The crystal is relaxed with density functional theory in VASP, a plane-wave PAW code, using vdW-DF3-opt2, a nonlocal van der Waals functional, with spin. DFT starts from a learned potential's guess (PET-MAD or PET-OMat) where that lies near the starting structure, and from the starting structure too where the guess goes far. A few collinear magnetic orders are tried wherever a moment survives, and the relaxation keeps the starting symmetry unless such an order lowers it. All this is at 0 K, for perfectly ordered crystals, without zero-point energy, spin–orbit coupling or a Hubbard U. VASP gives the energies, forces and stresses, and our own optimiser moves the atoms and the cell, with the stress corrected for the finite cutoff.", "caveats": ["Spin–orbit coupling, which is left out, may narrow this gap. In our tests on 207 iodides, pooled over methods from PBE and r²SCAN to hybrids and G₀W₀, it took 0.2 eV off the gap in the median, and up to 0.5."]}, "values": {"volume_Å3_per_atom": 33.84, "density_g_per_cm3": 4.55, "formation_energy_eV_per_atom": -1.08, "band_gap_eV": 3.34, "least_direct_gap_eV": 3.5, "magnetic_order": "none"}, "structure": {"cell": {"a": 4.152, "c": 6.801}, "sites": [["Mg", "1a", 0, 0, 0], ["I", "2d", "1/3", "2/3", 0.2467]], "relaxed_in": "vdW-DF3-opt2", "starting_structure": "a measured one from the Crystallography Open Database", "before_relaxation": {"space_group": "P-3m1", "cell": {"a": 4.154, "c": 6.862}, "sites": [["Mg", "1a", 0, 0, 0], ["I", "2d", "1/3", "2/3", 0.2424]]}}, "measured": ["Measured at 150 K: a = 4.154 Å and c = 6.862 Å (Brogan et al., Acta Crystallographica C, 2003; COD 2013551). The relaxed volume is 1.0% smaller. In the measured cell, the relaxed fractional coordinates put every atom within 0.03 Å of its measured place."], "notes_on_the_results": {"notes": ["Relaxed MgI₂: space group P-3m1, 3 atoms in the primitive cell, 33.84 Å³ per atom, 4.55 g/cm³", "Neighbours: Mg has 6 I at 2.93 Å [MgI₆ octahedron]. I has 3 Mg at 2.93 Å.", "The strongest bonds, judged by their lengths, form layers, and the shortest contact between those is I–I at 4.20 Å.", "Formation energy: −1.080 eV per atom, from hcp Mg (space group P6_3/mmc) and solid I₂ (space group Cmce).", "Magnetism: no moments survive from a start with parallel spins.", "Band gap (vdW-DF3-opt2): 3.34 eV, indirect, from Γ to a point near k = (0, 0.47, 0.33). The least direct gap is 3.50 eV, at Γ. Spin–orbit coupling, which is left out, may narrow this gap. In our tests on 207 iodides, pooled over methods from PBE and r²SCAN to hybrids and G₀W₀, it took 0.2 eV off the gap in the median, and up to 0.5. Here k is in the reciprocal axes of the conventional cell."]}, "run_times": {"this_calculation": ["VASP, vdW-DF3-opt2 single point (3 atoms, 75 k-points, spin-polarised, light settings): 27 s on 16 vCPUs (AMD EPYC).", "The learned potential PET-OMat, finite-difference Hessian to precondition DFT's relaxation, 2 runs (3 atoms): 8 to 10 s each on 4 vCPUs (AMD EPYC).", "VASP, vdW-DF3-opt2 relaxation, 2 runs (3 atoms): 46 s (243 k-points, 3 steps) and 83 s (75 k-points, 5 steps) on 16 vCPUs (AMD EPYC).", "VASP, vdW-DF3-opt2 single point with band energies (3 atoms, 144 k-points, bands at 102 k-points): 37 s on 16 vCPUs (AMD EPYC).", "Together these used 53 vCPU-minutes."]}}